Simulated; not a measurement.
{"formula": "SrAcVO4", "space_group": "I4mm", "property": "magnetic ground state among collinear orders", "method": {"name": "r²SCAN+U (U = 1 eV on V)", "program": "dft", "known_error": "On oxides and halides with a U in our tests, it told rightly whether a magnet has a net moment or is an antiferromagnet in 158 of 184, missed measured ordered moments by 0.3 μB on average, and gave an order to 10 of 11 that really have none."}, "notes": ["The moments are spins alone, and a site's is that within a sphere whose radius is about 0.4 of its atom's shortest bond.", "The values with spin–orbit coupling rest on a further run, with no atom moved and the spins started along c. All the others leave it out.", "In our tests on oxides, the gap in r²SCAN with a U missed measured ones by 0.5 eV on average, and was about as often too wide as too narrow."], "caution": "Some of these results are doubtful; see the notes after them.", "structure": {"cell": {"a": 3.9, "c": 12.975}, "sites": [["Sr", "2a", 0, 0, 0], ["Ac", "2a", 0, 0, 0.2863], ["V", "2a", 0, 0, 0.6363], ["O", "2a", 0, 0, 0.4734], ["O", "2a", 0, 0, 0.8072], ["O", "4b", 0, 0.5, 0.1427]], "relaxed_in": "r²SCAN+U (U = 1 eV on V)", "starting_structure": "a calculated one from the Alexandria database"}, "values": {"magnetic_order": "antiferromagnetic", "kind_of_order_is_decided_in_this_method": true, "net_moment_μB_per_formula_unit": 0.0, "site_moments_μB": {"V": [1.45, -1.45]}, "with_spin_orbit": {"sizes_of_spin_moments_μB": {"V": 1.45}}, "without_it_on_the_same_k_points": {"sizes_of_spin_moments_μB": {"V": 1.45}}, "list_of_orders": [{"order": "the ground state's order (spins opposed in all of the V–V pairs at 3.91 Å and half at 7.03 Å)", "energy_meV_per_magnetic_atom": -58}, {"order": "spins opposed in half of the V–V pairs at 3.91 Å and half at 7.03 Å", "energy_meV_per_magnetic_atom": -25}, {"order": "spins opposed in none of the V–V pairs at 3.91 Å and all at 7.03 Å", "energy_meV_per_magnetic_atom": -0.6}, {"order": "parallel spins", "energy_meV_per_magnetic_atom": 0}]}, "ground_state": {"method": "r²SCAN+U", "program": "dft", "energy_above_hull_meV_per_atom": 0}, "notes_on_the_results": {"notes": ["By their coarse meshes of k-points, the list's energies can be several meV off.", "Spins are opposed in all of the V–V pairs at 3.90 Å and in none at 5.52 Å. The spins form alternating (110) layers, 2.8 Å apart. The pairs that O bridges at over 140° are V–O–V at 3.90 Å (175°), all opposed.", "This is the lowest state found from five collinear starts. The list's distances and energies, per V, are from rougher runs with fewer k-points, on the structure relaxed from parallel spins. With the two compared states relaxed and with the full k-points, this state lies 64 meV per V below parallel spins. The list leaves out the state without moments, which lies at +1191. In the list, the states at −0.6 and 0 are metals.", "The electrons with a U may settle in several states, and this is the lowest that a search found in this cell."]}}